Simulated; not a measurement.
{"formula": "PbVO3Cl", "space_group": "Pnma", "property": "an insulator's band gap by Slater's half-occupation idea, a semilocal stand-in for GW", "method": {"name": "the DFT-1/2 method, starting from the crystal as relaxed in r²SCAN+rVV10", "program": "VASP 6.6.1; Quantum ESPRESSO 7.5 for the free atoms' tabulated potentials", "run_in": "PBEsol-1/2", "in_general": "Ferreira, Marques and Teles's method (2008) adds to PBEsol the change in an atom's potential on losing half an electron, cut off to give the widest gap. It is self-consistent, without spin–orbit coupling. Against Tran and Blaha's measured gaps (2017), ours average 0.3 eV too wide for 32 semiconductors (at worst 1.0), and too narrow for five wide-gap oxides (0.5), seven wide-gap halides (1.0), and copper(I) oxide and halides (0.9). Quantum ESPRESSO's atomic code gives that change in the potential, and VASP the levels. Our own scripts trim the change, add it to the PAW data, choose the shells and radii, and find the band edges.", "caveats": ["Its base functional and its rule for d shells were kept here partly because the alternatives overshot measured gaps further, and this crystal may have been among those compared."]}, "values": {"band_gap_in_PBEsol-1/2_in_eV": 3.07, "excess_of_the_least_direct_gap_over_the_band_gap_in_PBEsol-1/2_in_eV": 0.09}, "structure": {"cell": {"a": 10.026, "b": 5.247, "c": 7.093}, "sites": [["Pb", "4c", 0.1743, 0.25, 0.1051], ["V", "4c", 0.0287, 0.25, 0.5684], ["O", "4c", 0.1404, 0.25, 0.7313], ["O", "8d", 0.0894, 0.0061, 0.3875], ["Cl", "4c", 0.3951, 0.25, 0.4461]], "relaxed_in": "r²SCAN+rVV10", "starting_structure": "a measured one from the Crystallography Open Database"}, "notes_on_the_results": {"notes": ["Band gap in PBEsol-1/2, by VASP, on the structure that r²SCAN+rVV10 gave: 3.07 eV, indirect, from the zone-boundary point k = (0, 0.5, 0.5) to the zone-boundary point k = (0.5, 0, 0.5). The least direct gap is 3.16 eV, at a point near k = (0.13, 0, 0). Here k is in the reciprocal axes of the conventional cell.", "In plain PBEsol, the valence top's projection on the atoms' orbitals is 38% Cl p, 33% O p and 25% Pb s. Pb 6s held at least a quarter of the top at a later stage, once another shell had been corrected. Half an electron was taken from each of Cl 3p, O 2p and Pb 6s.", "The radii were scanned on a coarser k-mesh, where plain PBEsol gives a gap of 2.00 eV. Each shell was scanned with the other kept shells corrected. With Cl 3p's potential cut off at 2.36 and 2.76 Å, the gap is 2.98 and 3.01 eV, against 1.39 without it, so 2.76 Å was taken, though that is the largest radius that was tried. With O 2p's potential cut off at 1.07, 1.26 and 1.47 Å, the gap is 3.01, 3.03 and 2.72 eV, against 2.40 without it, so 1.17 Å was taken, at the peak of a curve through those. With Pb 6s's potential cut off at 1.46, 1.70 and 1.99 Å, the gap is 3.01, 3.07 and 3.05 eV, against 2.56 without it, so 1.77 Å was taken, at the peak of a curve through those.", "With the correction, the projection is 64% O p, 20% Pb s and 13% Cl p at the valence top, and 83% V d and 11% O p at the conduction bottom.", "Band gap in r²SCAN+rVV10 itself, by our DFT code in the ground state: 2.29 eV, indirect, from a point near k = (0.13, 0, 0) to the zone-boundary point k = (0.5, 0, 0.5)."]}, "run_times": {"this_calculation": ["VASP, PBEsol-1/2 ground state and band-edge search, with the coarser runs that choose the correction (24 atoms, 36 k-points): 54 min on 16 vCPUs (AMD EPYC)."]}}